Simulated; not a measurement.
{"kind": "the pinning of a ferroelectric domain wall by a point defect", "material": "ZnO", "phase": "wurtzite (P6₃mc), whose non-polar parent has flat hexagonal layers. That phase is assumed, and needn't be the stable one, nor switch in practice", "condition": "on its own relaxed lattice", "wall": "180° wall on (21-30), an IDB* with a kink every 2½ cells, whose step moves those kinks", "defect": "Mg in place of Zn paired with a vacancy of O, neutral", "site": "at (0.333, 0.667, 0) and (−0.333, 0.333, 0) of the non-polar parent's cell", "method": "Plane-wave PAW DFT at 0 K, with no applied field and no zero-point energy, in our DFT code, whose builds are named with the runs below. The main method is r²SCAN+rVV10, on whose forces the structures were relaxed. The periodic cell has 216 sites and two walls, and is 29 Å long. Its vectors are held at the clean cell's, midway through a step. The defect repeats every 8.5 Å along the wall, one to 89 Å², and every energy is for that area. One wall was put at 8 places, 1.1 Å apart. At each, the defect began on its own site, wherever the switching had carried that, and its diffusion wasn't searched. Deep in a domain the defect lies 9.0 Å or more from either wall. Each time DFT relaxed it, the learned potential PET-MAD then relaxed 11 shaken copies, and DFT tried the lowest other forms that it found, and those from the wall's other places, if any. A wall's stated distance leaves out any slide or lean of under a fifth of a step. At its lowest place, the host's moves and any empty site count from a clean cell whose wall lies only about there, which can shift them by 0.1 Å or more. A climbing elastic band joins each place to the next. It began on the clean wall's path, and on another too where PET-MAD found a lower one from other orders of the moving rows. The values in r²SCAN, PBEsol, LDA and HSE06 are single points on the main method's structures, stretched to each one's own lattice, which tend to agree better than separate relaxations would. Our DFT code's energies are on a shifted 2×2×1 k-mesh, at a cutoff of 540 eV (510 in HSE06). Its search for lower electronic states was on for each of those points. They began as closed shells, and all of the main method's were also tested with spin.", "numerical_checks": "For 55 cases in AlN, GaN and ZnO, a cell of 1.5 or 2 times the area, with longer columns, changed 54 bindings by 0.012 eV on average (7% of their mean size, and 0.15 eV at most, though some under 0.04 eV rose by half or more), and one by 0.22 eV, or 46% (GaN's N vacancy with a charge of +3, which took another form in the wider cell). But the barrier through the defect, less the clean wall's, fell in 46 of the 47 that have one, on average by about 100% of its mean size, and in nine enough to change its sign. For three defects in PbTiO₃, at 2.25 times the area, those two changes were 27% and 87%. For six at HfO₂'s Pbca wall, at twice the area, they were 7% and 104%, and for a charged vacancy the second changed sign. At another of HfO₂'s (010) walls three bindings fell by 8 to 38%, most for a charged vacancy that had held the wall partway through a step. So barriers, and such bindings, hold only for the cell that is named. Other walls of fluorites, and the niobates, hadn't been compared so. In 16 cases VASP's bindings on the same structures differed by 4% on average. Three times as many shaken copies changed none of 15 defects in AlN, HfO₂ and PbTiO₃ by over 1 meV, but shakes can miss a lower form altogether. Only fluorites can have had such starts, and the method says if they did. ", "series": ["The 180° wall on (21-30), an IDB* with a kink every 2½ cells, whose step moves those kinks, in ZnO, on its own relaxed lattice, with a defect at (0.333, 0.667, 0) and (−0.333, 0.333, 0) of the non-polar parent's cell, in a supercell of 216 sites, changing the defect"], "lab_check": "No measured barrier or binding energy was found, nor any directly measured wall energy, so those are unchecked. The main method met five of six marks on walls' structure and gap, which were set beforehand. At GaN's (10-10) wall one domain's Ga layers lie 7.5 pm along c from the other's N layers, against a measured 8 ± 1 (7% less), and the wall expands by 4.7 pm, against 0 ± 4, which is the miss (1.7% of the planes' spacing; Labat et al., doi:10.1021/acsnano.5b03857). That plane is lower than (11-20), as is seen. The gap there is unchanged within 0.4%, where luminescence suggests a fall of 0.55% (arXiv:1607.04036). That met its mark only barely, so small changes of a gap shouldn't be trusted. In GaN with 31% Sc, the steps between facing columns are 2% larger for the metals, and 15% smaller for N, than those imaged in a film that its authors modelled at that share (arXiv:2312.08645).", "frame": "The wall lies in the xy plane, with the domain A above it and B below, and a step moves it upwards, so that B grows. From the non-polar parent, A's cations are shifted against its anions towards +x, and B's towards −x, and at a 90° wall both towards +z as well. A row is a line of atoms along x.", "meanings": "The binding energy is how far the lowest of the wall's places lies below the defect deep in the domain that it prefers. It's about zero or negative for a defect that repels the wall. The highest climb is the largest rise from any place to a later one as the wall passes, where steps beyond those calculated are taken to have the clean barrier.", "binding_energy_eV": {"r²SCAN+rVV10": 0.168, "r²SCAN": 0.17, "PBEsol": 0.171, "LDA": 0.19, "HSE06": 0.154}, "energy_deep_in_B_less_that_deep_in_A_eV": {"r²SCAN+rVV10": 0.0, "r²SCAN": 0.0, "PBEsol": 0.0, "LDA": 0.0, "HSE06": 0.0}, "clean_wall's_barrier_eV": {"r²SCAN+rVV10": 0.491, "r²SCAN": 0.486, "PBEsol": 0.482, "LDA": 0.524, "HSE06": 0.486}, "highest_climb_to_pass_the_defect_upwards_and_downwards_eV": {"r²SCAN+rVV10": [0.659, 0.659], "r²SCAN": [0.657, 0.657], "PBEsol": [0.653, 0.653], "LDA": [0.714, 0.714], "HSE06": [0.64, 0.64]}, "agreement": "The methods agree on the sign of the defect's binding energy to the wall, and span 19% of the largest value. The methods agree on the sign of the highest climb to pass the defect, in the harder direction, less the clean wall's barrier, and span 19% of the largest value.", "as_the_wall_passes": {"states": ["defect deep in A", "wall 3.7 Å below the pair's middle", "top of band 1", "wall 2.6 Å below the pair's middle", "top of band 2", "wall 1.6 Å below the pair's middle", "top of band 3", "wall 0.5 Å below the pair's middle", "top of band 4", "wall 0.5 Å above the pair's middle", "top of band 5", "wall 1.6 Å above the pair's middle", "top of band 6", "wall 2.6 Å above the pair's middle", "top of band 7", "wall 3.7 Å above the pair's middle", "defect deep in B"], "energies_eV": {"r²SCAN+rVV10": [0.0, -0.085, 0.356, -0.14, 0.334, -0.1, 0.24, -0.168, 0.358, -0.126, 0.301, -0.046, 0.439, -0.032, 0.454, -0.022, 0.0], "r²SCAN": [0.0, -0.08, 0.357, -0.134, 0.331, -0.105, 0.243, -0.17, 0.351, -0.127, 0.302, -0.038, 0.437, -0.031, 0.452, -0.02, 0.0], "PBEsol": [0.0, -0.073, 0.36, -0.125, 0.337, -0.103, 0.272, -0.171, 0.344, -0.128, 0.278, -0.039, 0.44, -0.025, 0.452, -0.017, 0.0], "LDA": [0.0, -0.086, 0.383, -0.144, 0.359, -0.111, 0.293, -0.19, 0.371, -0.142, 0.303, -0.051, 0.479, -0.025, 0.493, -0.017, 0.0], "HSE06": [0.0, -0.059, 0.385, -0.106, 0.354, -0.107, 0.258, -0.154, 0.364, -0.116, 0.343, -0.023, 0.448, -0.027, 0.459, -0.017, 0.0]}}, "in_r²SCAN+rVV10": {"clean_wall_energy_mJ_per_m2": 209, "single_domain": {"lattice_Å": {"a": 3.226, "c": 5.195}, "change_of_polarisation_as_the_wall_passes_by_Berry_phases_µC_per_cm2": 170.3}, "deep_in_A": {"Mg in place of Zn": {"distances_to_the_nearest_counter_ions_Å": [1.94, 1.94, 1.94, 3.11, 3.69], "Bader_charge": 1.71}, "a vacancy of O": {"distances_of_the_nearest_counter_ions_from_the_empty_site_Å": [1.69, 1.7, 1.7, 2.0, 3.24]}, "from_the_first_part_to_the_second_Å": [-0.63, -0.66, -1.78], "furthest_move_of_a_host_atom": "Zn, by 0.29 Å"}, "deep_in_B": {"Mg in place of Zn": {"distances_to_the_nearest_counter_ions_Å": [1.94, 1.94, 1.94, 3.11, 3.69], "Bader_charge": 1.71}, "a vacancy of O": {"distances_of_the_nearest_counter_ions_from_the_empty_site_Å": [1.69, 1.7, 1.7, 2.01, 3.24]}, "from_the_first_part_to_the_second_Å": [0.63, -0.66, -1.79], "furthest_move_of_a_host_atom": "Zn, by 0.29 Å"}, "at_the_lowest_of_the_wall's_places": {"Mg in place of Zn": {"distances_to_the_nearest_counter_ions_Å": [1.93, 1.93, 1.96, 3.07, 3.68], "Bader_charge": 1.71}, "a vacancy of O": {"distances_of_the_nearest_counter_ions_from_the_empty_site_Å": [1.65, 1.67, 1.74, 1.99, 3.17]}, "from_the_first_part_to_the_second_Å": [0.01, -0.66, -1.88], "furthest_move_of_a_host_atom": "Zn, by 0.32 Å"}}, "from_the_last_filled_level_to_the_first_empty_one_on_the_k-mesh_deep_in_A_deep_in_B_and_at_the_lowest_place_eV": {"r²SCAN+rVV10": [1.93, 1.94, 1.85], "HSE06": [2.71, 2.71, 2.62], "with_the_walls_and_no_defect": {"r²SCAN+rVV10": 2.1, "HSE06": 3.34}}, "structure_in_r²SCAN+rVV10": {"about": "The atoms within 3.9 Å of the first-named part of the defect at the lowest of the wall's places, in Å from it.", "atoms": ["Mg 0.000 0.000 0.000", "O -0.554 -1.256 1.352", "O -0.549 1.827 0.274", "O 1.957 -0.062 -0.114", "Zn 1.737 -0.724 -1.995", "O -3.066 -0.023 -0.034", "Zn -2.525 1.827 0.289", "Zn -2.527 -1.276 1.369", "Zn 0.088 2.414 2.048", "Zn -0.486 0.347 -3.117", "Zn -0.471 -2.198 -2.248", "Zn 0.083 -0.661 3.120", "Zn 2.663 1.741 0.238", "Zn 2.664 -1.248 1.288", "Zn 0.084 -3.081 0.990", "Zn 0.041 3.073 -1.126", "O -0.544 1.177 3.446", "O -0.005 2.264 -2.923", "O -0.461 -3.617 -0.809", "O 2.060 2.378 2.020", "Zn -3.159 -0.659 -1.901", "O 2.056 -0.663 3.078", "O 2.069 3.001 -1.120", "O 2.055 -3.090 0.999"]}, "run_times": ["r²SCAN+rVV10 relaxation of the unit cell in our DFT code, with starts or steps proposed by the learned potential PET-MAD, and its Berry phases (4 atoms): 22 s on 8 vCPUs (AMD EPYC).", "r²SCAN+rVV10 relaxations and elastic bands of a clean wall in our DFT code, with starts or steps proposed by the learned potential PET-MAD (108 atoms): 1,025 s on 8 vCPUs (AMD EPYC).", "r²SCAN+rVV10 single points in our DFT code, with a search for lower electronic states (108 atoms): 145 s on 8 vCPUs (AMD EPYC).", "r²SCAN+rVV10 relaxations and elastic bands of the clean wall in the defect's cell, in our DFT code, with starts or steps proposed by the learned potential PET-MAD (216 atoms): 2,469 s on 32 vCPUs (AMD EPYC).", "r²SCAN+rVV10 relaxations of the defect with the wall at one place, in our DFT code, with starts or steps proposed by the learned potential PET-MAD, 10 runs (215 atoms): 178 to 483 s each on 16 vCPUs (AMD EPYC, Intel Xeon).", "r²SCAN+rVV10 relaxations in our DFT code, where the defect's forms at the wall's places differed, from each other's (215 atoms): 1,627 s on 16 vCPUs (Intel Xeon).", "r²SCAN+rVV10 elastic bands of one step of the wall, in our DFT code, with starts or steps proposed by the learned potential PET-MAD, 7 runs (215 atoms): 1,369 to 3,666 s each on 16 vCPUs (Intel Xeon).", "r²SCAN+rVV10 single points in our DFT code, with a search for lower electronic states, 2 runs (215 to 216 atoms): 410 to 4,445 s each on 16 vCPUs (AMD EPYC).", "r²SCAN relaxation of the unit cell in our DFT code, with starts or steps proposed by the learned potential PET-MAD, and its Berry phases (4 atoms): 23 s on 8 vCPUs (AMD EPYC).", "r²SCAN single points in our DFT code, with a search for lower electronic states, 2 runs (215 to 216 atoms): 437 to 2,722 s each on 16 vCPUs (AMD EPYC, Intel Xeon).", "PBEsol relaxation of the unit cell in our DFT code, with starts or steps proposed by the learned potential PET-MAD, and its Berry phases (4 atoms): 19 s on 8 vCPUs (AMD EPYC).", "PBEsol single points in our DFT code, with a search for lower electronic states, 2 runs (215 to 216 atoms): 432 to 2,796 s each on 16 vCPUs (Intel Xeon).", "LDA relaxation of the unit cell in our DFT code, with starts or steps proposed by the learned potential PET-MAD, and its Berry phases (4 atoms): 22 s on 8 vCPUs (AMD EPYC).", "LDA single points in our DFT code, with a search for lower electronic states, 2 runs (215 to 216 atoms): 385 to 1,790 s each on 16 vCPUs (AMD EPYC, Intel Xeon).", "HSE06 relaxation of the unit cell in our DFT code, with starts or steps proposed by the learned potential PET-MAD (4 atoms): 25 s on 8 vCPUs (AMD EPYC).", "HSE06 single points in our DFT code, with a search for lower electronic states (216 atoms): 5,694 s on 32 vCPUs (AMD EPYC).", "HSE06 single points in our DFT code, with a search for lower electronic states (215 atoms): 409 s on one H100."]}